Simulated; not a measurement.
{"formula": "TlDyP2Se6", "space_group": "P2_1", "property": "orbital make-up of the electronic states", "method": {"name": "r²SCAN+rVV10, with Löwdin's projections of the states", "program": "our DFT code", "known_error": "In our tests on 61 crystals, our DFT code and VASP agreed within 0.05 eV on a centre and 1 point on a share nine times in ten, but another choice of orbitals often changes a share by 10 to 60% of itself, and typically moves a centre by 0.1 eV, or by 0.3 for an early metal's d and 0.7 for a metal's p."}, "notes": ["Our DFT code projects the states on free atoms' orbitals, made orthogonal by Löwdin's method, and our own script averages over energy, so counts and shares are approximate.", "A shell's centre is the mean energy of the middle 80% of its filled states, over all its element's atoms, and its marks are the means around their 10% and 90% points. Its count includes its share of the bonds, so a formally empty shell has one too.", "Energies are from the valence-band top, and states are counted down to −17 eV. A shell may have gaps between its marks, so its centre is a mean and needn't be a level. Weight in a distant band can pull a mark far out, and the centre too.", "The shares of the highest filled and the lowest empty state are means over any states that are degenerate with them. Those within 0.3 eV can differ, since a flatter band nearby can outweigh that state.", "The rest of the states lies in shells that aren't named, such as most elements' outer s, or in no orbital, as between the atoms. Most metals' empty p shells aren't projected on, so their neighbours' counts and shares take in part of that weight.", "The d shell of Dy is wide enough to take in part of the neighbours' states, so its weight in the filled states can be too high.", "These states are calculated without spin–orbit coupling, which would split Se 4p and Tl 6p.", "The remaining notes are on the crystal's structure and ground state.", "Dy is calculated as trivalent, with its 4f electrons held in the core, so their moment and levels are left out. Its PAW file is pslibrary's, regenerated with an added f projector that was set by agreement with VASP.", "The gap in r²SCAN+rVV10 is typically 20 to 30% too narrow, by our tests.", "The ground state's values with spin–orbit coupling are our DFT code's without it, plus the changes that VASP finds in r²SCAN, since our DFT code can't add it with our PAW files that hold 4f electrons in the core."], "values": {"filled_shells": {"Tl 6s": {"electrons_per_atom": 2.0, "centre_eV": -4.07, "lower_mark_eV": -5.8, "upper_mark_eV": -0.6}, "Tl 6p": {"electrons_per_atom": 1.0, "centre_eV": null, "lower_mark_eV": null, "upper_mark_eV": -1.1}, "Dy 5d": {"electrons_per_atom": 1.8, "centre_eV": null, "lower_mark_eV": null, "upper_mark_eV": -1.0}, "P 3p": {"electrons_per_atom": 3.0, "centre_eV": null, "lower_mark_eV": null, "upper_mark_eV": -2.8}, "Se 4p": {"electrons_per_atom": 4.4, "centre_eV": -2.6, "lower_mark_eV": -6.0, "upper_mark_eV": -0.8}}, "shares_within_0.3_eV_of_the_valence_band_top_percent": {"Se 4p": 75, "Tl 6s": 15, "Dy 5d": 2, "P 3p": 2, "Tl 6p": 1, "the rest": 4}, "shares_within_0.3_eV_of_the_conduction_band_bottom_percent": {"Se 4p": 34, "Dy 5d": 26, "P 3p": 12, "Tl 6p": 4, "the rest": 23}, "shares_of_the_highest_filled_state_percent": {"Se 4p": 67, "Tl 6s": 24, "P 3p": 2, "Dy 5d": 2, "Tl 6p": 1, "the rest": 4}, "shares_of_the_lowest_empty_state_percent": {"Dy 5d": 33, "Se 4p": 30, "P 3p": 11, "Tl 6p": 4, "the rest": 22}}, "structure": {"cell": {"a": 6.751, "b": 7.52, "c": 10.17, "beta": 90.84}, "sites": [["Tl", "2a", 0.1813, 0, 0.4913], ["Dy", "2a", 0.2858, 0.7771, 0.9981], ["P", "2a", 0.1864, 0.2862, 0.8228], ["P", "2a", 0.3131, 0.5065, 0.7017], ["Se", "2a", 0.0924, 0.691, 0.2596], ["Se", "2a", 0.1001, 0.7187, 0.7303], ["Se", "2a", 0.1275, 0.412, 0.0161], ["Se", "2a", 0.3525, 0.411, 0.5063], ["Se", "2a", 0.4253, 0.0852, 0.8287], ["Se", "2a", 0.4266, 0.0871, 0.1737]], "relaxed_in": "r²SCAN+rVV10", "starting_structure": "a calculated one from the Materials Project"}, "ground_state": {"method": "r²SCAN+rVV10", "program": "our DFT code", "energy_above_hull_meV_per_atom": 0, "magnetic_order_without_4f_moments": "none"}, "notes_on_the_results": {"notes": ["Part of Tl 6p lies far down, among the s bands, which pull its lower mark down to −13.9 eV, and can pull its centre too, which comes out at −4.11 eV, so neither is given as a value.", "Part of Dy 5d lies far down, among the s bands, which pull its lower mark down to −11.7 eV, and can pull its centre too, which comes out at −3.38 eV, so neither is given as a value.", "Part of P 3p lies far down, among the s bands, which pull its lower mark down to −13.3 eV, and can pull its centre too, which comes out at −6.66 eV, so neither is given as a value."]}, "run_times": {"this_property": ["Our DFT code, r²SCAN+rVV10 single point with density of states (20 atoms, 48 k-points, 432-point k-mesh for the density of states): 3.0 min on 16 vCPUs (AMD EPYC)."]}}